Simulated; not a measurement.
{"formula": "Mn3Pt", "space_group": "P-4m2", "property": "shifts of the vibrations at Γ with pressure", "method": {"name": "harmonic modes at Γ, from force constants by displacements in r²SCAN, in cells with 2% less and more volume, with the shape and atoms relaxed, in the same magnetic order", "program": "The DFT code, with our own scripts for the modes and their slopes", "known_error": "In our only test on a metal, Sb, the slope was nearly twice the measured one, while in 14 insulators without moments, half of 62 measured slopes, all under 10 cm⁻¹ per GPa, were met within 0.4."}, "notes": ["A Grüneisen parameter is −d ln ν/d ln V, and a slope is that times the frequency over the bulk modulus, both at zero pressure and 0 K.", "In our tests, two codes' Grüneisen parameters differed by up to 0.15 for lines above 170 cm⁻¹, and mostly by up to 0.4 for those from 90 to 150, and none under 90 was compared. For a line near 90 cm⁻¹ that pressure softens fast, they were −5.9 and −4.4.", "The k-points can move a metal's low modes far: in our tests a denser mesh raised one by half in one metal, and made a large imaginary one real in another.", "The values leave out spin–orbit coupling.", "The remaining notes are on the crystal's structure and ground state.", "A real form can lie above another if it is made at high pressure or temperature. DFT can also misrank two forms, as r²SCAN puts rutile above anatase, and hcp Co above bcc.", "r²SCAN can give a metal moments that are too large, or that the real one lacks, and can choose the wrong order.", "r²SCAN's large moments on Mn made several metals' volumes over 5% too large in our tests."], "caution": "Some of these results are doubtful; see the notes after them.", "values": {"highest_mode_slope_cm-1_per_GPa": 3.2, "highest_mode_gruneisen_parameter": 1.53, "least_gruneisen_parameter_of_modes_from_50_cm-1": 1.53, "modes": [{"frequency_cm-1": 149, "symmetry": "B2", "allowed_in": "Raman and infrared", "gruneisen_parameter": 2.0, "slope_cm-1_per_GPa": 2.5, "kinetic_energy_and_motion": "Mn 57%, Pt 43%"}, {"frequency_cm-1": 151, "symmetry": "E", "allowed_in": "Raman and infrared", "gruneisen_parameter": 1.8, "slope_cm-1_per_GPa": 2.2, "kinetic_energy_and_motion": "Mn 59%, Pt 41%"}, {"frequency_cm-1": 182, "symmetry": "E", "allowed_in": "Raman and infrared", "gruneisen_parameter": 1.86, "slope_cm-1_per_GPa": 2.8, "kinetic_energy_and_motion": "Mn 99%"}, {"frequency_cm-1": 193, "symmetry": "A1", "allowed_in": "Raman", "gruneisen_parameter": 2.11, "slope_cm-1_per_GPa": 3.3, "kinetic_energy_and_motion": "Mn 100%"}, {"frequency_cm-1": 242, "symmetry": "E", "allowed_in": "Raman and infrared", "gruneisen_parameter": 1.61, "slope_cm-1_per_GPa": 3.2, "kinetic_energy_and_motion": "Mn 95%"}, {"frequency_cm-1": 253, "symmetry": "B2", "allowed_in": "Raman and infrared", "gruneisen_parameter": 1.53, "slope_cm-1_per_GPa": 3.2, "kinetic_energy_and_motion": "Mn 97%"}], "bulk_modulus_GPa": 121, "percent_change_of_axes_for_1_percent_of_volume": {"a": 0.31, "c": 0.38}}, "measured": ["Measured on Mn3Pt (Pm-3m): bulk modulus 111 GPa."], "structure": {"cell": {"a": 3.807, "c": 4.022}, "sites": [["Mn", "1a", 0, 0, 0], ["Mn", "2g", 0, 0.5, 0.482], ["Pt", "1b", 0.5, 0.5, 0]], "relaxed_in": "r²SCAN", "starting_structure": "a measured one from the Crystallography Open Database"}, "ground_state": {"method": "r²SCAN", "program": "dft", "energy_above_hull_meV_per_atom": 12, "magnetic_order": "antiferromagnetic"}, "notes_on_the_results": {"notes": ["If it's really a metal, free electrons largely hide the infrared lines.", "A separate calculation of its harmonic spectrum, by frozen waves, found no imaginary mode at its own wavevectors.", "The remaining notes are on the crystal's structure and ground state.", "The crystal's relaxation began in space group Pm-3m with 4 atoms in the primitive cell, and didn't keep that symmetry.", "The crystal lies 12 meV per atom above another structure of this formula, one built by analogy with a form of Ni₃Pt, in space group I4/mmm."]}, "run_times": {"this_property": ["r²SCAN relaxation in a fixed cell, 7 runs (8 atoms, 726 k-points, spin-polarised): from 10 s (1 step) to 19 s (3 steps) on 16 vCPUs (AMD EPYC), summing to 1.7 min.", "r²SCAN finite-difference Γ-point phonons with their ground state, 3 runs (8 atoms, 726 k-points, spin-polarised): 8.2 to 9.8 min each on 16 vCPUs (AMD EPYC), summing to 27 min.", "Together these used 7.8 vCPU-hours."]}}